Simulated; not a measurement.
{"formula": "WPt3Zn2", "space_group": "P4/mmm", "property": "relaxed structure and formation energy", "method": {"name": "r²SCAN", "program": "our DFT code", "known_error": "On alloys and other crystals with few anions or none in our tests, it missed measured formation enthalpies by 0.05 eV per atom and volumes by 1.5% on average. Its competing phases and elements may have used any of our builds. Put on one zero, their energies agreed within 0.13 meV per atom in nine of ten, but about one magnetic run in fifty ended in another state."}, "notes": ["A learned potential took the relaxation's first steps, and DFT finished it. No distortion of lower symmetry was looked for, except any that an order of spins or orbitals brings, so the crystal may be unstable against one.", "The values with spin–orbit coupling rest on a further run, with no atom moved. All the others leave it out. In our tests on six compounds, our DFT code and VASP differed by 0.01 eV per atom on average in the coupling's effect on the formation energy.", "The hull is built from a list of measured and predicted phases of these elements, in the same method. Most of those were relaxed by a learned potential and then loosely by DFT, which in a few left the potential's cell as it was.", "In our tests the cohesive energies of 22 transition metals missed by 0.4 eV per atom on average, and a compound carries its elements' errors in proportion.", "The states at the Fermi level are averaged over about 0.1 eV.", "A label such as Pt1 counts that element's sites, in the structure's order.", "The formation energy is relative to bcc W, fcc Pt and hcp Zn.", "Our list of phases has no other structure of this formula, so none was compared."], "structure": {"cell": {"a": 2.789, "c": 11.241}, "sites": [["W", "1a", 0, 0, 0], ["Pt", "1d", 0.5, 0.5, 0.5], ["Pt", "2h", 0.5, 0.5, 0.1717], ["Zn", "2g", 0, 0, 0.34]], "relaxed_in": "r²SCAN", "before_relaxation": {"source": "a calculated one from the Alexandria database", "space_group": "P4/mmm", "cell": {"a": 2.82, "c": 11.309}, "sites": [["W", "1a", 0, 0, 0], ["Pt", "1d", 0.5, 0.5, 0.5], ["Pt", "2h", 0.5, 0.5, 0.1705], ["Zn", "2g", 0, 0, 0.3395]]}}, "values": {"formation_energy_eV_per_atom": -0.483, "energy_above_hull_meV_per_atom": 26, "cohesive_energy_eV_per_atom": 5.14, "band_gap_eV": 0.0, "states_at_fermi_level_per_eV_per_atom": 0.4, "unenhanced_sommerfeld_coefficient_mJ_per_K2_per_mol_of_atoms": 0.94, "density_g_per_cm3": 17.09, "volume_Å3_per_atom": 14.57, "magnetic_order": "none", "formation_energy_with_spin_orbit_eV_per_atom": -0.457, "band_gap_with_spin_orbit_eV": 0.0, "states_at_fermi_level_with_spin_orbit_per_eV_per_atom": 0.4, "dimensions_of_bonding": 3, "is_polar": false, "nearest_neighbours_Å": {"Pt–Zn": 2.67, "W–Pt": 2.76}, "neighbours": {"W": "8 Pt at 2.76 Å and 4 W at 2.79 Å [cuboctahedron]", "Pt1": "8 Zn at 2.67 Å and 4 Pt at 2.79 Å [cuboctahedron]", "Pt2": "4 Zn at 2.73 Å, 4 W at 2.76 Å and 4 Pt at 2.79 Å [cuboctahedron]", "Zn": "8 Pt (4 at 2.67 and 4 at 2.73 Å) and 4 Zn at 2.79 Å [cuboctahedron]"}, "shortest_distances_of_other_pairs_Å": {"W–Zn": 3.82}, "lowest_mixture_of_other_formulas": [{"formula": "PtZn", "space_group": "P4/mmm", "share_of_atoms": 0.667, "formation_energy_eV_per_atom": -0.632, "structure_is_from": "the Materials Project"}, {"formula": "WPt2", "space_group": "Immm", "share_of_atoms": 0.25, "formation_energy_eV_per_atom": -0.348, "structure_is_from": "the Materials Project"}, {"formula": "W", "share_of_atoms": 0.083}], "energy_above_that_mixture_meV_per_atom": 26}, "notes_on_the_results": {"notes": ["No lower state came from starting with parallel or opposed spins."]}, "run_times": {"relaxation_and_ground_state": ["The learned potential PET-MAD, first guess at the structure, which DFT may not use (6 atoms): 16 s on 4 vCPUs (AMD EPYC).", "Our DFT code, r²SCAN single point, 11 runs: from 6 s (6 atoms, 400 k-points, light settings) to 24 s (12 atoms, 200 k-points, spin-polarised, light settings) on 4 vCPUs (AMD EPYC), summing to 2.3 min.", "Our DFT code, r²SCAN relaxation (6 atoms, 484 k-points, 6 steps): 13 s on 4 vCPUs (AMD EPYC).", "Our DFT code, r²SCAN single point with band energies (6 atoms, 484 k-points, bands at 241 k-points): 9 s on 4 vCPUs (AMD EPYC).", "Our DFT code, r²SCAN single point with density of states (6 atoms, 363 k-points, 2,904-point k-mesh for the density of states): 12 s on 4 vCPUs (AMD EPYC).", "Our DFT code, r²SCAN+SOC single point with density of states (6 atoms, 363 k-points, 2,904-point k-mesh for the density of states): 16 s on 16 vCPUs (AMD EPYC).", "Together these used 17 vCPU-minutes."]}}